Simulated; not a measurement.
{"property": "capture of carriers at a defect's level", "host": "β-Ga₂O₃", "formula": "Ga2O3", "space_group": "C2/m", "defect": "Li on a site of Ga next to Zn on a site of Ga", "symbol": "Li_Ga–Zn_Ga", "level": "(+1/0)", "lies_on": "site 1 of Ga's 2 kinds (4 O at a mean 1.84 Å in the crystal) and site 1 of Ga's 2 kinds (4 O at a mean 1.84 Å in the crystal)", "series": ["Capture at the levels of Li_Ga–Zn_Ga in β-Ga₂O₃", "Capture at the (+1/0) level of Li_Ga in β-Ga₂O₃, alone and with a neighbouring defect", "Capture at the (+1/0) level of Zn_Ga in β-Ga₂O₃, alone and with a neighbouring defect"], "method": "Every value is calculated by DFT, and not measured, in our plane-wave PAW DFT code. Each is under its method's name: the screened hybrid HSE06; DD-r²SCAN, which is r²SCAN with a share of 1/ε∞ = 0.265 of unscreened exact exchange; the middle-range hybrid HISS; or plain r²SCAN, whose gap is too narrow. The cell has 170 sites, on r²SCAN's lattice, with one mean-value k-point and smooth cutoffs centred on 510 eV (HSE06 and HISS) and 540 eV (DD-r²SCAN and r²SCAN). Each charge's start came from a search of many sites, shapes and spins in r²SCAN and HSE06, on an earlier build. HSE06 relaxed those starts. To find two states that a downhill path joins, one charge's structure is then given the other charge and relaxed. Each method relaxed both states at those spins, and followed each along the line through the minima, with closed shells kept unpolarised. Lower electronic states were searched for at both minima's structures, and not at the other points. The points take a looser SCF tolerance than the default, which moved a test's energy by under 0.2 meV. Where the carrier leaves its orbital on the defect, the difference of the two curves is extended as a straight line. Levels have Kumagai and Oba's correction (Phys. Rev. B 89, 195205), and count from that method's own band edges. The ions beyond the cell are added, as a second vibration that a point charge displaces, to the relaxation energies, Huang–Rhys factors, light, barriers and cross-sections. Cross-sections follow Alkauskas, Yan and Van de Walle (Phys. Rev. B 90, 075202), on each method's anharmonic curves. All take HSE06's electron–phonon coupling with the bands within 26 meV of the edge, uncorrected for the cell's charge, and a point charge's Sommerfeld factor at HSE06's harmonic mean mass. That analysis is by our own code. There is no spin–orbit coupling, dispersion term, vibrational entropy or narrowing of the gap by vibrations.", "lab_check": {"result": "This kind missed most of the marks that were set before it was compared with measurements. Only its levels passed. The figures are HSE06's, mostly for Si, Ge and GaN, and no gate oxide or silicon nitride was checked.", "levels": "Passed in HSE06 and DD-r²SCAN, and missed in the other two. 55 of 57 were found, and missed by 0.13 eV on average (10% of the gap), and by up to 0.67. DD-r²SCAN's missed by 0.13, HISS's by 0.18 and r²SCAN's by 0.28. Differences within a host missed by 0.14 eV, which is 90% of their mean size, though those over 0.2 eV had the right sign in 93% of pairs. The only three in oxides (Ga₂O₃ and ZnO) were all about 0.4 eV too shallow (34 to 71% of their depth). HSE06's gaps of GaN and AlN are 8% too narrow, and the other hybrids' 5 to 16% too wide. Oxides' gaps may be further off.", "relaxation_energies": "Missed. 20 were too large by 0.17 eV on average (53% of the measured mean), as an offset and not a factor, and the other hybrids' were larger still. In GaN about 0.07 eV of that comes from how the measured ones are defined. Changes within a host were good to 28%, and those over 0.1 eV had the right sign in 96% of pairs. Ten phonon energies were 37% too low, largely as they leave out the ions beyond the cell.", "light": "Missed. All 16 energies were too low, by 0.45 eV on average (17%; DD-r²SCAN's missed by 12% and HISS's by 11%) and by up to 1.3 in ZnO, though changes over 0.2 eV within a host all had the right sign. Ten widths in GaN were within 11% on average, but their order was unreliable.", "cross_sections": "Missed badly. 30 of 44 got a value. The 16 that release under three times their relaxation energy were off by a median factor of 10, and by up to 10⁵. The other 14 were off by a median factor of about 6,000, and by up to 10¹⁰ or more, nearly all too low, as were all 7 at attractive centres.", "barriers": "Missed. The cross-sections' own had a value for only 11, which missed by 0.02 eV on average, or as much as their size. Of the 16 classical barriers on the curves, 8 were under 0.1 eV, and the rest were 0.12 to 2.3 eV. So a high barrier or a small cross-section here doesn't show that the real capture is slow."}, "known_error": "A random sample, of 69 levels of 25 defects, was repeated in HSE06 in a cell about twice as large, at one k-point. In gaps over 2 eV the levels moved by 0.3% of the gap on average, the relaxation energies by 1.5% of their mean and the barriers by 5% of theirs. In narrower gaps those were 1.3%, 7% and 27%, the last mostly in a few cases. Cross-sections typically moved under twofold, but at worst by over 10⁵ (in Ge). By the later, fuller set of those repeats, about one in nine distances between the minima, and one in seven Huang–Rhys factors, moved by 10% or more. Searching 26 crossings in all coordinates changed their barriers by about 20% of their mean, and lowered 5 by over 0.1 eV. In a small cell, VASP's HSE06 repeated 172 sums of the two relaxation energies to 0.3% of their mean in the wider gaps, and to 0.5% in the narrower. In one more it ended in another electronic state, and was 55% higher. A barrier that rests on an extended curve is rough. Searching 61 defects again, with three times the random moves, found a lower state at 7 of their 183 stable charges (4%).", "definitions": "Q is the mass-weighted distance along the straight line from the higher charge's minimum (x = 0) to the lower's (x = 1). A charge's relaxation energy is its energy at the other's structure above its own minimum. Its phonon energy is from the cell's curvature along Q about that minimum, and its Huang–Rhys factor counts the phonons in its relaxation. A barrier on the curves is the least classical energy at which the two states meet, with the carrier at its band's edge. Tunnelling or a crossing off the line can make a real activation energy far lower, and a repulsive centre's field adds to it. Marcus's is (released − λ)²/4λ, for the mean relaxation energy λ, where the two are within twofold. A capture is inverted if it releases more than the final charge's relaxation energy. Light's energies are vertical ones, between the level and that band's edge. They're given where they lie in the gap and both charges keep the carrier on the defect, and don't show that it glows. A width is at half height, for a Gaussian. It takes one vibration along the line for all those in the cell, and so is narrower than they would give wherever soft and stiff ones both take part. A cross-section is for direct capture by many phonons alone, into one final structure, and is the coefficient over √(3kT/m), with the density-of-states mass. It leaves out capture through excited or hydrogen-like states, other vibrations, Auger capture and light, so a real one can be far larger. The carrier is taken to be in its band, though many oxides trap holes by themselves. A host's atom between the sites, with an empty site beside it, has sometimes just swung aside by about 1 Å, with its bonds whole. A small v is a vacancy.", "notes_with_values_in_HSE06_unless_they_name_another_method": ["In this host HSE06 traps a hole with no defect, about 0.24 eV from its band's edge. So a defect binds one only by as much as its level is deeper than that.", "Some of these results are doubtful; see the notes after them."], "band_gap_eV": {"HSE06": 4.21, "DD-r²SCAN": 5.54, "HISS": 5.39, "r²SCAN": 3.02}, "level_above_valence_band_eV": {"HSE06": 1.12, "DD-r²SCAN": 1.94, "HISS": 1.78, "r²SCAN": 0.29}, "distance_between_the_minima_u½Å": {"HSE06": 2.41, "DD-r²SCAN": 2.45, "HISS": 2.52, "r²SCAN": 2.16}, "longest_move_of_an_atom_Å": {"HSE06": 0.2, "DD-r²SCAN": 0.21, "HISS": 0.21, "r²SCAN": 0.16}, "part_of_each_relaxation_energy_from_ions_beyond_the_cell_eV": 0.3, "states": [{"charge": 1, "net_spin_μB": 2, "structure_in_HSE06": "One Li lies on a 4-fold site of Ga, with 4 O at 1.82 to 2.01 Å. One Zn lies on a 4-fold site of Ga, with 4 O at 1.86 to 2.14 Å. Those two atoms are 3.45 Å apart. Of the host's other atoms, these have drawn together: O–O from 2.81 to 1.46 Å.", "relaxation_is_a_rough_one_from_an_extended_curve_in": "r²SCAN", "relaxation_energy_eV": {"HSE06": 1.2, "DD-r²SCAN": 1.38, "HISS": 1.46, "r²SCAN": 0.78}, "phonon_energy_meV": {"HSE06": 37, "DD-r²SCAN": 38, "HISS": 38, "r²SCAN": 33}, "Huang_Rhys_factor": {"HSE06": 28.0, "DD-r²SCAN": 32.0, "HISS": 34.0, "r²SCAN": 18.0}}, {"charge": 0, "net_spin_μB": 1, "structure_in_HSE06": "One Li lies on a 4-fold site of Ga, with 4 O at 1.85 to 2.12 Å. One Zn lies on a 4-fold site of Ga, with 4 O at 1.87 to 2.14 Å. Those two atoms are 3.64 Å apart. Of the host's other atoms, these have drawn together: O–O from 2.81 to 1.46 Å.", "relaxation_energy_eV": {"HSE06": 1.31, "DD-r²SCAN": 1.43, "HISS": 1.5, "r²SCAN": 0.96}, "phonon_energy_meV": {"HSE06": 42, "DD-r²SCAN": 43, "HISS": 43, "r²SCAN": 39}, "Huang_Rhys_factor": {"HSE06": 28.0, "DD-r²SCAN": 30.0, "HISS": 32.0, "r²SCAN": 21.0}}], "electron_capture": {"reaction": "Li_Ga–Zn_Ga(+1) + e⁻ → Li_Ga–Zn_Ga(0)", "centre": "attractive", "energy_released_eV": {"HSE06": 3.09, "DD-r²SCAN": 3.6, "HISS": 3.61, "r²SCAN": 2.74}, "barrier_rests_on_an_extended_curve_in": "HSE06, DD-r²SCAN, HISS and r²SCAN", "Marcus's_barrier_eV": {"HSE06": 0.67, "DD-r²SCAN": 0.86, "HISS": 0.77, "r²SCAN": 1.01}, "emitted_light_eV": {"HSE06": 1.78, "DD-r²SCAN": 2.17, "HISS": 2.11, "r²SCAN": 1.78}, "its_width_at_0_K_eV": {"HSE06": 0.54, "DD-r²SCAN": 0.59, "HISS": 0.61, "r²SCAN": 0.48}, "absorbed_light_that_frees_the_carrier_eV": {"DD-r²SCAN": 4.99, "HISS": 5.07}, "doubts_on_the_cross_section": "The coupling along the line is very weak, as it is where symmetry forbids it, so other vibrations, or a band just past the edge, may carry the capture. An attractive centre often captures much faster through its hydrogen-like states.", "direct_multiphonon_cross_section_at_300_K_cm²": {"HSE06": 2.1e-23, "DD-r²SCAN": "under 1e-24", "HISS": 2.8e-24, "r²SCAN": "under 1e-24"}, "in_HSE06": {"coupling_eV_per_u½Å": 0.0017, "coupling_taken_at": "Li_Ga–Zn_Ga(0)", "Sommerfeld_factor_at_300_K": 7.7, "coefficient_at_300_K_cm³_per_s": 4.7e-16, "cross_section_cm²": {"150 K": 2.7e-24, "450 K": 2.2e-22}, "its_activation_energy_near_300_K_eV": 0.13}}, "hole_capture": {"reaction": "Li_Ga–Zn_Ga(0) + h⁺ → Li_Ga–Zn_Ga(+1)", "centre": "neutral", "energy_released_eV": {"HSE06": 1.12, "DD-r²SCAN": 1.94, "HISS": 1.78, "r²SCAN": 0.29}, "barrier_rests_on_an_extended_curve_in": "DD-r²SCAN, HISS and r²SCAN", "barrier_on_the_curves_eV": {"HSE06": 0.0, "DD-r²SCAN": 0.06, "HISS": 0.02, "r²SCAN": 0.09}, "Marcus's_barrier_eV": {"HSE06": 0.0, "DD-r²SCAN": 0.05, "HISS": 0.02, "r²SCAN": 0.1}, "emitted_light_eV": {"DD-r²SCAN": 0.56, "HISS": 0.32}, "absorbed_light_that_frees_the_carrier_eV": {"HSE06": 2.43, "DD-r²SCAN": 3.37, "HISS": 3.28, "r²SCAN": 1.24}, "direct_multiphonon_cross_section_at_300_K_cm²": {"HSE06": 5.6e-15, "DD-r²SCAN": 1.1e-15, "HISS": 3.5e-15, "r²SCAN": 2.1e-16}, "its_range_among_the_hybrids_in_decades": 0.7, "in_HSE06": {"coupling_eV_per_u½Å": 0.015, "coupling_taken_at": "Li_Ga–Zn_Ga(+1)", "Sommerfeld_factor_at_300_K": 1.0, "coefficient_at_300_K_cm³_per_s": 3.4e-08, "cross_section_cm²": {"150 K": 8.8e-15, "450 K": 4e-15}, "its_activation_energy_near_300_K_eV": -0.02}}, "agreement_between_methods": {"the_level_lies": {"in the gap's lower half": "HSE06, DD-r²SCAN, HISS and r²SCAN"}, "the_lower_barrier_on_the_curves_is": {"the hole's": "HSE06, DD-r²SCAN, HISS and r²SCAN"}, "the_electron's_capture_is": {"inverted": "HSE06, DD-r²SCAN, HISS and r²SCAN"}, "the_hole's_capture_is": {"not inverted": "HSE06 and r²SCAN", "inverted": "DD-r²SCAN and HISS"}, "range_of_λ_among_the_hybrids_as_percent_of_its_mean": 16}, "atoms_in_HSE06": {"orbital_that_takes_the_carrier": "By Löwdin's projections at x = 0.5 and one k-point, which can make like atoms differ, it has 80% on O6 (mostly p), and 2% on the half of the atoms that is furthest from the defect.", "bonds_and_near_distances_that_change_most_Å_from_+1_to_0": ["O6–Ga1 2.042 → 1.859", "Ga2–O6 2.029 → 1.856", "Ga1–O11 2.003 → 2.161", "Ga2–O10 1.995 → 2.135", "O6–Li1 1.967 → 1.847", "O7–Li1 2.006 → 2.119"], "columns": "atom | place at x = 0, in Å from the defect's middle | move to x = 1, in Å | moments at x = 0 and 1, in μB | Bader charges likewise", "nearest_atoms": ["Li1 | -0.78 -0.02 -1.53 | -0.08 0.01 -0.18 | 0.01 0.00 | 0.89 0.89", "O1 | -2.20 -0.05 -0.39 | 0.00 0.00 -0.01 | 0.00 0.00 | -1.37 -1.36", "O2 | 1.09 -0.05 3.37 | 0.00 0.01 0.00 | 0.00 0.00 | -1.32 -1.32", "O3 | 0.26 1.51 -1.24 | -0.01 -0.02 -0.02 | 0.60 0.62 | -0.96 -0.94", "O4 | 2.15 -0.05 0.20 | 0.00 0.00 0.00 | 0.00 0.00 | -1.32 -1.33", "O5 | -0.29 1.55 0.97 | -0.01 0.00 -0.01 | 0.33 0.30 | -1.12 -1.15", "O6 | -1.04 -0.04 -3.48 | -0.10 0.00 -0.05 | 0.87 0.01 | -0.78 -1.39", "O7 | 0.16 -1.64 -0.81 | 0.00 0.00 0.00 | 0.00 0.00 | -0.72 -0.71", "O8 | -0.17 -1.65 0.61 | 0.00 0.00 0.00 | 0.00 0.00 | -0.72 -0.72", "Ga1 | -0.82 1.54 -4.76 | -0.03 -0.10 0.13 | 0.01 0.00 | 2.05 2.03", "Ga2 | -0.83 -1.59 -4.77 | -0.03 0.10 0.12 | 0.01 0.00 | 2.05 2.04"]}, "curves_in_HSE06": {"columns": "x | Q in u½Å | the cell's energy in eV above its own minimum, of Li_Ga–Zn_Ga(+1) | of Li_Ga–Zn_Ga(0). Brackets mark a point that the curve leaves out, as one charge's electrons are changing their state there or before it, and a dash one that wasn't obtained.", "points": ["-1.68 | -4.05 | 2.607 | –", "-1.23 | -2.97 | 1.401 | –", "-0.80 | -1.94 | 0.597 | –", "-0.38 | -0.93 | 0.138 | (1.602)", "0.00 | 0.00 | 0.000 | 1.014", "0.25 | 0.60 | 0.059 | 0.604", "0.50 | 1.20 | 0.237 | 0.280", "0.75 | 1.81 | 0.528 | 0.073", "1.00 | 2.41 | 0.904 | 0.000", "1.35 | 3.25 | (1.315) | 0.155", "1.68 | 4.05 | – | 0.618", "2.01 | 4.84 | – | 1.419", "2.34 | 5.63 | – | 2.621"]}, "host_crystal": {"primitive_cell_Å": ["0.0000 3.0398 0.0000", "-1.3888 0.0000 5.6410", "6.1283 -1.5199 0.0022"], "supercell_matrix": [[-2, -2, -1], [-4, 1, 0], [1, -1, -2]], "nearest_image_Å": 12.6, "means_over_directions_in_r²SCAN": {"optical_permittivity": 3.78, "static_permittivity": 11.0, "mean_longitudinal_optical_phonon_meV": 80}, "masses_of_one_band_and_valley_in_HSE06": {"electron": {"density_of_states": 0.27, "harmonic_mean": 0.27}, "hole": {"density_of_states": 3.7, "harmonic_mean": 3.6}}}, "notes_on_the_results": {"notes_with_values_in_HSE06_unless_they_name_another_method": ["The search for starts, in HSE06 or r²SCAN, met a state well under its own lowest Li_Ga–Zn_Ga(+1), at this charge or another, in which the host had rearranged further or another defect had formed. That state wasn't taken as a start."]}, "run_times": ["HSE06 relaxation and search for lower electronic states in our DFT code, 3 runs (170 atoms): 30 to 41 s each on one H100.", "HSE06 in our DFT code: both charges' relaxations, the points of both curves, and the searches for lower electronic states (170 atoms): 226 s on one H100.", "HSE06 relaxation of the perfect supercell, and band edges in the primitive cell, in our DFT code (170 atoms): 19 s on one H200.", "HSE06 electron–phonon couplings with the band edges in our DFT code (170 atoms): 215 s on one H100.", "DD-r²SCAN in our DFT code: both charges' relaxations, the points of both curves, and the searches for lower electronic states (170 atoms): 334 s on one H100.", "DD-r²SCAN relaxation of the perfect supercell, and band edges in the primitive cell, in our DFT code (170 atoms): 17 s on one H200.", "HISS in our DFT code: both charges' relaxations, the points of both curves, and the searches for lower electronic states (170 atoms): 363 s on one H100.", "HISS relaxation of the perfect supercell, and band edges in the primitive cell, in our DFT code (170 atoms): 51 s on one H200.", "r²SCAN in our DFT code: both charges' relaxations, the points of both curves, and the searches for lower electronic states (170 atoms): 1,283 s on 32 vCPUs (Intel Xeon 6975P-C).", "r²SCAN relaxation of the perfect supercell, and band edges in the primitive cell, in our DFT code (170 atoms): 20 s on 32 vCPUs (AMD EPYC)."]}